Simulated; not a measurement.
{"formula": "LaEuCoH6", "space_group": "F-43m", "property": "band gap", "method": {"name": "HSE06, without phonons or spin–orbit coupling", "program": "dft", "known_error": "In our tests HSE06 and r²SCAN disagreed on which magnets are half-metals, as on Co₂MnSi and Co₂FeSi, and we have no test of one spin's gap against measurement."}, "notes": ["The run keeps the crystal's symmetry, so it could miss a gap that needs orbitals or charges to order.", "HSE06 exaggerates a metal's splitting of the spins, and can make a half-metal of one that really has no such gap, or no moments.", "The remaining notes are on the crystal's structure and ground state.", "r²SCAN can make the volume of a compound of divalent Eu 5% too small.", "r²SCAN can give a metal moments that are too large, or that the real one lacks, and can choose the wrong order.", "r²SCAN puts the magnetic metals Cr, Fe and Co too low in energy beside many of their compounds, so this crystal's energy above the hull may be too high."], "caution": "The crystal's structure or ground state is in some doubt; see the notes after the results.", "structure": {"cell": {"a": 7.292}, "sites": [["La", "4a", 0, 0, 0], ["Eu", "4b", 0.5, 0.5, 0.5], ["Co", "4c", 0.25, 0.25, 0.25], ["H", "24g", 0.0181, 0.25, 0.25]], "relaxed_in": "r²SCAN", "starting_structure": "a calculated one, made by putting other elements into a structure from the Materials Project or the Crystallography Open Database and relaxing it with the learned potential PET-OMat"}, "values": {"band_gap_eV": 0.0, "gap_of_one_spin_eV": 3.3}, "ground_state": {"method": "r²SCAN", "program": "dft", "energy_above_hull_meV_per_atom": 7, "band_gap_eV": 0.0, "magnetic_order": "ferromagnetic"}, "notes_on_the_results": {"notes": ["The bands touch, cross or nearly do, so any gap is under 0.05 eV.", "The band edges aren't followed once the gap has closed, so how far the bands overlap or have crossed is unknown.", "It is a half-metal in HSE06: the minority spin has a gap of 3.30 eV, with the Fermi level about 2.8 eV above the gap's lower edge.", "In r²SCAN it is a half-metal too.", "The remaining notes are on the crystal's structure and ground state.", "r²SCAN puts europium's filled 4f states too high, which often closes a gap, and then makes its magnetic order unreliable. In that functional the crystal's electrons nearly fill whole bands, so the real one may well be a semiconductor."]}, "run_times": {"this_property": ["HSE06 single point with band energies, 5 runs (9 atoms, 6×6×6 k-mesh, spin-polarised): from 31 s (bands at 4 k-points) to 64 s (bands at 15 k-points) on 16 vCPUs (Intel Xeon), summing to 3.5 min.", "PBEsol+U single point (9 atoms, 3×3×3 k-mesh, spin-polarised): 5 s on 4 vCPUs (Intel Xeon).", "HSE06 single point (9 atoms, 6×6×6 k-mesh, spin-polarised): 22 s on 16 vCPUs (Intel Xeon).", "Together these used 63 vCPU-minutes."]}}